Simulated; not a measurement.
{"formula": "Cu3AuZn6", "space_group": "P2_1/m", "property": "relaxed structure and formation energy", "method": {"name": "r²SCAN", "program": "dft", "known_error": "On alloys and other crystals with few anions or none in our tests, it missed measured formation enthalpies by 0.05 eV per atom and volumes by 1.5% on average. Its competing phases and elements may have used any of our builds. Put on one zero, their energies agreed within 0.13 meV per atom in nine of ten, but about one magnetic run in fifty ended in another state."}, "notes": ["A learned potential took the relaxation's first steps, and DFT finished it. No distortion of lower symmetry was looked for, except any that an order of spins or orbitals brings, so the crystal may be unstable against one.", "The values with spin–orbit coupling rest on a further run, with no atom moved. All the others leave it out.", "The hull is built from a list of measured and predicted phases of these elements, in the same method. Most of those were relaxed by a learned potential and then loosely by DFT, which in a few left the potential's cell as it was.", "In our tests the cohesive energies of 22 transition metals missed by 0.4 eV per atom on average, and a compound carries its elements' errors in proportion.", "The states at the Fermi level are averaged over about 0.1 eV.", "A label such as Cu1 counts that element's sites, in the structure's order.", "The formation energy is relative to fcc Cu, fcc Au and hcp Zn.", "Our list of phases has no other structure of this formula, so none was compared."], "structure": {"cell": {"a": 7.146, "b": 4.272, "c": 9.352, "beta": 109.56}, "sites": [["Cu", "2e", 0.1031, 0.25, 0.2278], ["Cu", "2e", 0.2964, 0.25, 0.0314], ["Cu", "2e", 0.6987, 0.25, 0.6419], ["Au", "2e", 0.88, 0.25, 0.4224], ["Zn", "2e", 0.0852, 0.25, 0.7414], ["Zn", "2e", 0.3099, 0.25, 0.5215], ["Zn", "2e", 0.4827, 0.25, 0.3219], ["Zn", "2e", 0.5008, 0.25, 0.8355], ["Zn", "2e", 0.6945, 0.25, 0.1245], ["Zn", "2e", 0.8975, 0.25, 0.9351]], "relaxed_in": "r²SCAN", "before_relaxation": {"source": "a calculated one from the Alexandria database", "space_group": "P2_1/m", "cell": {"a": 7.265, "b": 4.352, "c": 9.502, "beta": 110.09}, "sites": [["Cu", "2e", 0.1033, 0.25, 0.2263], ["Cu", "2e", 0.2977, 0.25, 0.0304], ["Cu", "2e", 0.6955, 0.25, 0.6407], ["Au", "2e", 0.879, 0.25, 0.4219], ["Zn", "2e", 0.0814, 0.25, 0.7385], ["Zn", "2e", 0.3051, 0.25, 0.5193], ["Zn", "2e", 0.4832, 0.25, 0.3231], ["Zn", "2e", 0.4984, 0.25, 0.8342], ["Zn", "2e", 0.6965, 0.25, 0.124], ["Zn", "2e", 0.8972, 0.25, 0.9333]]}}, "values": {"formation_energy_eV_per_atom": -0.111, "energy_above_hull_meV_per_atom": 36, "cohesive_energy_eV_per_atom": 2.5, "band_gap_eV": 0.0, "states_at_fermi_level_per_eV_per_atom": 0.24, "unenhanced_sommerfeld_coefficient_mJ_per_K2_per_mol_of_atoms": 0.57, "density_g_per_cm3": 9.63, "volume_Å3_per_atom": 13.45, "magnetic_order": "none", "formation_energy_with_spin_orbit_eV_per_atom": -0.114, "band_gap_with_spin_orbit_eV": 0.0, "states_at_fermi_level_with_spin_orbit_per_eV_per_atom": 0.24, "dimensions_of_bonding": 3, "is_polar": false, "nearest_neighbours_Å": {"Cu–Zn": 2.56, "Zn–Zn": 2.56, "Au–Zn": 2.65}, "neighbours": {"Cu1": "8 Zn at 2.56 to 2.75 Å, 3 Cu (2 at 2.63 and 1 at 2.64 Å) and 1 Au at 2.79 Å [anticuboctahedron]", "Cu2": "11 Zn at 2.59 to 2.70 Å and 1 Cu at 2.64 Å [anticuboctahedron]", "Cu3": "9 Zn at 2.58 to 2.87 Å, 2 Cu at 2.63 Å and 1 Au at 2.77 Å [anticuboctahedron]", "Au": "8 Zn at 2.65 to 2.90 Å, 2 Cu at 2.77 and 2.79 Å and 2 Au at 2.82 Å [anticuboctahedron]", "Zn1 and Zn2": "5 Zn at 2.56 to 3.00 Å, 4 Cu at 2.59 to 2.65 Å and 3 Au at 2.67 to 2.90 Å [anticuboctahedron]", "Zn3": "5 Cu at 2.56 to 2.87 Å, 6 Zn at 2.56 to 2.75 Å and 1 Au at 2.67 Å [anticuboctahedron]", "Zn4": "8 Zn at 2.59 to 2.80 Å and 4 Cu (1 at 2.64, 2 at 2.65 and 1 at 2.70 Å) [anticuboctahedron]", "Zn5": "7 Zn at 2.59 to 2.75 Å, 4 Cu (2 at 2.60, 1 at 2.68 and 1 at 2.75 Å) and 1 Au at 2.65 Å [anticuboctahedron]", "Zn6": "5 Zn (1 at 2.59, 3 at 2.64 and 1 at 2.67 Å) and 7 Cu at 2.62 to 2.69 Å [anticuboctahedron]"}, "lowest_mixture_of_other_formulas": [{"formula": "Cu5Zn8", "space_group": "I-43m", "share_of_atoms": 0.709, "formation_energy_eV_per_atom": -0.126, "structure_is_from": "the Materials Project"}, {"formula": "Au2Zn3", "space_group": "Cmcm", "share_of_atoms": 0.182, "formation_energy_eV_per_atom": -0.211, "structure_is_from": "Alexandria"}, {"formula": "CuAuZn2", "space_group": "I-4m2", "share_of_atoms": 0.109, "formation_energy_eV_per_atom": -0.172, "structure_is_from": "Alexandria"}], "energy_above_that_mixture_meV_per_atom": 36}, "notes_on_the_results": {"notes": ["The CuAuZn₂ in the mixture lies 15 meV per atom below a measured form, which is in space group Fm-3m (COD 1510118).", "No lower state came from starting with parallel spins."]}, "run_times": {"relaxation_and_ground_state": ["The learned potential PET-MAD, first guess at the structure, which DFT may not use (20 atoms): 11 s on 4 vCPUs (Intel Xeon).", "r²SCAN single point (20 atoms, 36 k-points, spin-polarised): 41 s on 4 vCPUs (Intel Xeon).", "r²SCAN single point, 4 runs (20 atoms): from 13 s (120 k-points, light settings) to 36 s (324 k-points) on 16 vCPUs (Intel Xeon), summing to 93 s.", "r²SCAN relaxation, 2 runs (20 atoms): 32 s (144 k-points, 4 steps) and 50 s (324 k-points, 5 steps) on 16 vCPUs (Intel Xeon).", "r²SCAN single point with band energies (20 atoms, 168 k-points, bands at 252 k-points): 57 s on 16 vCPUs (Intel Xeon).", "r²SCAN single point with density of states (20 atoms, 72 k-points, 576-point k-mesh for the density of states): 23 s on 16 vCPUs (Intel Xeon).", "r²SCAN+SOC single point with density of states (20 atoms, 72 k-points, 576-point k-mesh for the density of states): 2.1 min on 16 vCPUs (Intel Xeon).", "Together these used 1.8 vCPU-hours."]}}